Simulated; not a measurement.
{"material": "amorphous B₀.₇Ga₀.₃O₁.₅ on monolayer MoS₂", "family": "amorphous insulators on monolayer channels", "design": {"channel": "MoS2", "host": "B", "guest": "Ga", "share": 0.3, "nitrogen": 0}, "what": "one periodic stack of amorphous B₀.₇Ga₀.₃O₁.₅ and monolayer MoS₂, with two interfaces", "formula": "Ga17Mo12B39H8O88S24", "method": "A stack is periodic, with one perfect trigonal prismatic sheet of 12 formula units between the two faces of a film of the insulator. The film was melted and quenched alone by the learned potential PET-MAD, with every mass set to 25 u, and four hydrogens on each face, which extra anions balance (two H₂O in an oxide). Restraints kept it within 21 Å, the anions apart, and each hydrogen on an anion near its face. That potential, with D3's dispersion, laid the sheet on the film and set the stack's height. Then r²SCAN+rVV10 relaxed its atoms for up to about eight steps at Γ, and r²SCAN at one other k-point lined up the sheet and the film's middle by the potentials at their atoms. The insulator's edges are medians over 6 cells of the glass alone, which PET-MAD quenched and r²SCAN relaxed. They are from PBE0 with 1/ε∞ of exact exchange, in one snapshot of PET-MAD's zero-point and 300 K vibrations. The sheet is cut from the 2H crystal, as r²SCAN+rVV10 relaxes that. Its edges are the free sheet's in HSE06, each moved as spin–orbit coupling moves r²SCAN's. The code is our DFT code, but for the crystal, the spin–orbit shifts and the glass's ε∞, which are VASP's.", "check_against_measurements": {"summary": "This method failed its check, against 20 barriers for holes by photoemission on MoS₂ and WS₂ of one or more layers. A change of insulator was 1.31 eV off (root mean square), where 0.5 was allowed and predicting no change gives 1.28. The values were 1.0 eV off, and the worst, one each of TiO₂ and ZnO, 2.5 eV. Three changes of channel on silica were 0.95 eV off, against 0.57. Six conduction edges by internal photoemission were from 0.4 eV too low to 1.4 eV too high. These figures are from before hydrogen was tethered to the anions in the melt. The channel's gap, which the barrier for electrons subtracts, is unchecked, as are the density, the permittivity and the bonds.", "properties": {}}, "caveats": ["The barriers rest on the dipoles of the film's faces, which the potential and the assumed amount of hydrogen set, and the standard errors leave that out. The potential feels no long-range field, and nothing keeps a film unpolarised. So a stack's barriers are for the film's middle, between faces whose own can differ by 2 eV. An insulator that is grown on a sheet may meet it quite differently, and its screening of the sheet's gap isn't included.", "A stack has a gap if r²SCAN gives it over 0.3 eV at its one k-point. The others are averaged in, and the mean is unsound if they are the majority.", "By our own rule, a cell is partly crystallised if its cations' strongest Bragg peak is over half a perfect crystal's. Glassy ones have 0.15 to 0.4 of it, and some lie between.", "The hybrid's gaps of these glasses can miss those of real films by about 2 eV either way. Silica's is 9.9 eV against a measured 8.9 (Afanas'ev and Stesmans, 2000).", "The quick quench leaves defects in some films, such as molecules of water, or silicon with under four anions."], "this_stack": {"electron_barrier_ev": 3.268, "hole_barrier_ev": 2.647, "r2scan_gap_at_one_k_point_ev": 0.042}, "mean_of_all_stacks": {"electron_barrier_ev": 2.111, "hole_barrier_ev": 3.804, "percent_with_a_gap": 93.75}, "partly_crystallised": false, "strongest_bragg_peak_of_the_cations": 0.225, "closest_pair_across_without_hydrogen": {"atoms": "S–O", "angstrom": 2.88}, "hydrogens_on_no_anion": 0, "oxygens_with_two_or_more_hydrogens": 2, "quench_ps": 15.0, "structure_from_learned_potential": {"lattice_angstrom": [[11.0, 0.0, 0.0], [-5.5, 9.526, 0.0], [0.0, 0.0, 25.538]], "sites_fractional": [["Mo", 0.1697, 0.6717, 0.0575], ["S", 0.8372, 0.3388, 0.9952], ["S", 0.8402, 0.3418, 0.1166], ["Mo", 0.3373, 0.0068, 0.0582], ["S", 0.0057, 0.6738, 0.9956], ["S", 0.0032, 0.6722, 0.1179], ["Mo", 0.1702, 0.1713, 0.056], ["S", 0.8392, 0.8397, 0.9956], ["S", 0.8384, 0.8389, 0.1177], ["Mo", 0.3388, 0.5071, 0.0558], ["S", 0.0044, 0.1726, 0.9953], ["S", 0.0053, 0.1739, 0.1172], ["Mo", 0.5061, 0.839, 0.0577], ["S", 0.1715, 0.5074, 0.9954], ["S", 0.1712, 0.5049, 0.1173], ["Mo", 0.5068, 0.341, 0.0566], ["S", 0.1717, 0.0051, 0.9958], ["S", 0.1698, 0.0066, 0.1182], ["Mo", 0.6726, 0.6725, 0.0564], ["S", 0.3388, 0.3395, 0.9951], ["S", 0.3381, 0.3394, 0.1153], ["Mo", 0.839, 0.0057, 0.0568], ["S", 0.5069, 0.6746, 0.9957], ["S", 0.5054, 0.671, 0.1174], ["Mo", 0.6721, 0.1734, 0.0571], ["S", 0.338, 0.8395, 0.9985], ["S", 0.3378, 0.8389, 0.1187], ["Mo", 0.8384, 0.5067, 0.0561], ["S", 0.5032, 0.173, 0.9976], ["S", 0.506, 0.175, 0.1183], ["Mo", 0.0048, 0.8392, 0.0569], ["S", 0.6724, 0.5067, 0.9951], ["S", 0.6729, 0.5069, 0.1174], ["Mo", 0.0048, 0.3396, 0.056], ["S", 0.6717, 0.0054, 0.9966], ["S", 0.6731, 0.0071, 0.1182], ["B", 0.9978, 0.734, 0.8375], ["O", 0.1556, 0.2458, 0.3146], ["O", 0.2015, 0.5798, 0.4353], ["O", 0.1658, 0.1771, 0.6042], ["O", 0.8602, 0.6468, 0.4271], ["B", 0.368, 0.5404, 0.6199], ["B", 0.6176, 0.7529, 0.515], ["O", 0.9502, 0.491, 0.4484], ["O", 0.9052, 0.9526, 0.7825], ["O", 0.5533, 0.4946, 0.8637], ["B", 0.1815, 0.3066, 0.6078], ["O", 0.3082, 0.9818, 0.3823], ["B", 0.7186, 0.3639, 0.2415], ["O", 0.7459, 0.3342, 0.5983], ["O", 0.1056, 0.0346, 0.2704], ["B", 0.4149, 0.488, 0.7678], ["O", 0.4978, 0.6699, 0.4878], ["O", 0.4869, 0.8771, 0.8928], ["Ga", 0.4463, 0.0129, 0.683], ["O", 0.0274, 0.9355, 0.384], ["B", 0.0918, 0.4885, 0.4697], ["O", 0.1758, 0.2238, 0.4348], ["B", 0.4726, 0.9927, 0.895], ["Ga", 0.5317, 0.1513, 0.7871], ["O", 0.9511, 0.5665, 0.3581], ["O", 0.5639, 0.5514, 0.4267], ["O", 0.267, 0.9686, 0.6926], ["O", 0.8217, 0.3941, 0.8504], ["O", 0.8226, 0.3162, 0.5108], ["O", 0.7765, 0.2818, 0.2279], ["O", 0.5754, 0.3034, 0.2432], ["O", 0.2853, 0.453, 0.7474], ["O", 0.9306, 0.0479, 0.576], ["O", 0.2274, 0.6856, 0.7618], ["O", 0.7561, 0.6621, 0.3417], ["B", 0.1762, 0.4947, 0.5581], ["O", 0.5565, 0.1942, 0.713], ["Ga", 0.6817, 0.4989, 0.4011], ["Ga", 0.1245, 0.3443, 0.7853], ["B", 0.2209, 0.9984, 0.535], ["O", 0.3896, 0.2379, 0.4545], ["O", 0.1112, 0.731, 0.423], ["O", 0.8883, 0.0853, 0.4696], ["O", 0.4495, 0.3911, 0.7813], ["B", 0.0262, 0.2086, 0.3339], ["O", 0.8048, 0.5011, 0.2518], ["O", 0.0921, 0.9778, 0.5502], ["Ga", 0.3653, 0.6667, 0.7348], ["B", 0.6267, 0.8694, 0.275], ["O", 0.2316, 0.9075, 0.2737], ["B", 0.2304, 0.8531, 0.8777], ["O", 0.6884, 0.8969, 0.5105], ["O", 0.8704, 0.7167, 0.8447], ["Ga", 0.5571, 0.6596, 0.8521], ["O", 0.9046, 0.1952, 0.8593], ["B", 0.9322, 0.1314, 0.7111], ["O", 0.9095, 0.1237, 0.3055], ["O", 0.4182, 0.6509, 0.664], ["Ga", 0.9019, 0.6269, 0.3009], ["B", 0.2482, 0.9845, 0.7444], ["Ga", 0.3755, 0.045, 0.3084], ["B", 0.7776, 0.9525, 0.4678], ["B", 0.7305, 0.2468, 0.5571], ["O", 0.3534, 0.0086, 0.7797], ["O", 0.9599, 0.2363, 0.7473], ["O", 0.6507, 0.4072, 0.6642], ["O", 0.5894, 0.1213, 0.9015], ["B", 0.4741, 0.5497, 0.4629], ["Ga", 0.5284, 0.207, 0.4701], ["O", 0.1369, 0.2529, 0.8413], ["B", 0.2279, 0.7115, 0.4281], ["B", 0.3095, 0.2986, 0.4553], ["B", 0.0612, 0.0628, 0.5794], ["O", 0.9835, 0.7898, 0.2667], ["O", 0.537, 0.5554, 0.2969], ["Ga", 0.9358, 0.2023, 0.5261], ["B", 0.0817, 0.2705, 0.4272], ["B", 0.6871, 0.4127, 0.6134], ["O", 0.3346, 0.1961, 0.3021], ["O", 0.6121, 0.8484, 0.622], ["O", 0.7484, 0.8671, 0.4252], ["O", 0.0255, 0.0811, 0.7093], ["O", 0.5283, 0.7921, 0.2379], ["Ga", 0.8691, 0.8817, 0.8494], ["B", 0.7809, 0.1112, 0.3119], ["O", 0.2426, 0.7344, 0.878], ["O", 0.3326, 0.0567, 0.5685], ["O", 0.0469, 0.4592, 0.7938], ["O", 0.4977, 0.6328, 0.7746], ["Ga", 0.7692, 0.0177, 0.6149], ["O", 0.6939, 0.8242, 0.8714], ["O", 0.5706, 0.1703, 0.5367], ["B", 0.9664, 0.6118, 0.41], ["O", 0.3429, 0.9821, 0.8913], ["O", 0.2953, 0.5822, 0.5823], ["B", 0.6067, 0.5746, 0.5757], ["B", 0.4668, 0.0855, 0.5749], ["O", 0.1122, 0.5347, 0.5223], ["O", 0.0184, 0.2611, 0.3812], ["Ga", 0.4983, 0.3733, 0.2892], ["B", 0.6715, 0.3295, 0.7025], ["B", 0.5133, 0.7967, 0.6584], ["O", 0.5126, 0.0468, 0.6159], ["O", 0.1053, 0.8397, 0.8677], ["B", 0.6506, 0.6708, 0.3129], ["O", 0.0597, 0.3433, 0.4679], ["O", 0.5301, 0.0782, 0.4223], ["B", 0.1032, 0.6024, 0.7869], ["O", 0.3859, 0.6333, 0.8734], ["O", 0.6799, 0.8059, 0.306], ["Ga", 0.1502, 0.9257, 0.4246], ["Ga", 0.5948, 0.1845, 0.3468], ["O", 0.125, 0.9711, 0.7628], ["O", 0.4856, 0.5339, 0.6], ["O", 0.6715, 0.4945, 0.5768], ["B", 0.1952, 0.1573, 0.2941], ["O", 0.6762, 0.6937, 0.5455], ["Ga", 0.8504, 0.8031, 0.3957], ["O", 0.2695, 0.4037, 0.6409], ["B", 0.8236, 0.3956, 0.4706], ["O", 0.6967, 0.3717, 0.4509], ["B", 0.4007, 0.9594, 0.4117], ["O", 0.4836, 0.8635, 0.6991], ["O", 0.3518, 0.4289, 0.4756], ["O", 0.3643, 0.3929, 0.2335], ["B", 0.0191, 0.9983, 0.752], ["O", 0.0237, 0.658, 0.802], ["O", 0.9867, 0.0403, 0.8882], ["O", 0.3622, 0.8261, 0.4268], ["O", 0.6836, 0.1355, 0.7969], ["O", 0.6698, 0.0081, 0.282], ["O", 0.7864, 0.386, 0.7319], ["O", 0.1062, 0.3442, 0.5701], ["O", 0.6012, 0.3593, 0.351], ["O", 0.762, 0.1981, 0.3432], ["O", 0.7753, 0.1482, 0.5679], ["O", 0.2391, 0.9613, 0.4867], ["O", 0.5501, 0.2894, 0.8343], ["B", 0.3727, 0.7455, 0.8815], ["O", 0.8264, 0.098, 0.6777], ["Ga", 0.842, 0.3023, 0.782], ["B", 0.0112, 0.159, 0.8636], ["B", 0.5184, 0.3937, 0.8278], ["B", 0.1082, 0.9087, 0.2704], ["H", 0.7054, 0.1856, 0.2222], ["H", 0.4964, 0.8454, 0.2182], ["H", 0.3693, 0.3703, 0.1971], ["H", 0.3999, 0.4931, 0.2358], ["H", 0.7221, 0.3693, 0.8504], ["H", 0.8303, 0.3321, 0.8751], ["H", 0.8096, 0.1159, 0.8608], ["H", 0.5694, 0.1947, 0.8906]]}, "structure_after_r2scan": {"lattice_angstrom": [[11.0, 0.0, 0.0], [-5.5, 9.526, 0.0], [0.0, 0.0, 25.538]], "sites_fractional": [["Mo", 0.19, 0.688, 0.0562], ["S", 0.8569, 0.3547, 0.9935], ["S", 0.8593, 0.3564, 0.115], ["Mo", 0.3572, 0.0227, 0.0564], ["S", 0.0253, 0.6892, 0.9943], ["S", 0.023, 0.6884, 0.1165], ["Mo", 0.1897, 0.1879, 0.0545], ["S", 0.858, 0.8556, 0.9939], ["S", 0.8575, 0.8554, 0.1162], ["Mo", 0.3581, 0.5231, 0.0545], ["S", 0.0238, 0.1881, 0.9936], ["S", 0.0244, 0.1891, 0.1158], ["Mo", 0.5258, 0.8559, 0.0562], ["S", 0.1914, 0.5237, 0.9939], ["S", 0.191, 0.5209, 0.1161], ["Mo", 0.5258, 0.3571, 0.0551], ["S", 0.1911, 0.0216, 0.9943], ["S", 0.1896, 0.0227, 0.1167], ["Mo", 0.6913, 0.6888, 0.0549], ["S", 0.3582, 0.3559, 0.9936], ["S", 0.3574, 0.3553, 0.1144], ["Mo", 0.8581, 0.0219, 0.0549], ["S", 0.5255, 0.6905, 0.9941], ["S", 0.5247, 0.6876, 0.1163], ["Mo", 0.6907, 0.1885, 0.0552], ["S", 0.3579, 0.8554, 0.997], ["S", 0.3579, 0.8554, 0.1174], ["Mo", 0.858, 0.5222, 0.0547], ["S", 0.5228, 0.189, 0.9956], ["S", 0.5255, 0.1905, 0.1167], ["Mo", 0.0245, 0.8559, 0.0552], ["S", 0.6917, 0.5227, 0.9936], ["S", 0.6921, 0.5228, 0.1161], ["Mo", 0.0251, 0.3558, 0.0544], ["S", 0.6906, 0.0214, 0.9944], ["S", 0.6926, 0.0233, 0.1167], ["B", 0.985, 0.7218, 0.8339], ["O", 0.1472, 0.2428, 0.3142], ["O", 0.1953, 0.5765, 0.4349], ["O", 0.1663, 0.1729, 0.6023], ["O", 0.8524, 0.6411, 0.4285], ["B", 0.3645, 0.5344, 0.6206], ["B", 0.6132, 0.7504, 0.5155], ["O", 0.9446, 0.4875, 0.4499], ["O", 0.9027, 0.9556, 0.783], ["O", 0.5489, 0.4909, 0.8672], ["B", 0.1794, 0.3014, 0.6073], ["O", 0.302, 0.9712, 0.3777], ["B", 0.7095, 0.3629, 0.2416], ["O", 0.7305, 0.3201, 0.6001], ["O", 0.1025, 0.0276, 0.2746], ["B", 0.4128, 0.4857, 0.7699], ["O", 0.493, 0.6716, 0.4881], ["O", 0.4683, 0.8597, 0.8828], ["Ga", 0.4479, 0.0085, 0.6828], ["O", 0.0227, 0.9318, 0.3847], ["B", 0.0871, 0.4848, 0.47], ["O", 0.1732, 0.2216, 0.4342], ["B", 0.4529, 0.9735, 0.8905], ["Ga", 0.5299, 0.1535, 0.7881], ["O", 0.9534, 0.57, 0.3597], ["O", 0.5617, 0.5581, 0.4257], ["O", 0.2698, 0.961, 0.6973], ["O", 0.8234, 0.3921, 0.8508], ["O", 0.8193, 0.3145, 0.513], ["O", 0.7604, 0.2766, 0.225], ["O", 0.5664, 0.3068, 0.2439], ["O", 0.2851, 0.4518, 0.7481], ["O", 0.9295, 0.0421, 0.576], ["O", 0.234, 0.6865, 0.7669], ["O", 0.758, 0.6658, 0.3404], ["B", 0.1745, 0.4909, 0.5581], ["O", 0.5554, 0.1895, 0.7139], ["Ga", 0.6727, 0.4926, 0.4052], ["Ga", 0.1228, 0.3395, 0.7842], ["B", 0.2252, 0.0016, 0.5324], ["O", 0.3988, 0.2527, 0.4498], ["O", 0.1058, 0.7304, 0.4275], ["O", 0.8866, 0.0826, 0.4707], ["O", 0.4459, 0.3883, 0.7843], ["B", 0.0173, 0.2038, 0.3337], ["O", 0.8003, 0.4981, 0.2534], ["O", 0.0943, 0.9805, 0.5445], ["Ga", 0.3666, 0.6656, 0.7357], ["B", 0.6151, 0.8667, 0.2776], ["O", 0.2438, 0.9163, 0.2671], ["B", 0.2093, 0.8315, 0.8804], ["O", 0.6871, 0.895, 0.5124], ["O", 0.8573, 0.708, 0.8363], ["Ga", 0.5458, 0.6522, 0.8544], ["O", 0.9032, 0.1921, 0.8624], ["B", 0.9291, 0.1283, 0.7107], ["O", 0.9008, 0.1211, 0.3046], ["O", 0.4157, 0.6444, 0.6651], ["Ga", 0.8978, 0.6247, 0.3026], ["B", 0.2471, 0.9821, 0.748], ["Ga", 0.3762, 0.052, 0.3066], ["B", 0.7756, 0.9495, 0.4693], ["B", 0.7256, 0.2398, 0.5579], ["O", 0.3496, 0.0129, 0.7853], ["O", 0.957, 0.2343, 0.7468], ["O", 0.6444, 0.4035, 0.665], ["O", 0.5716, 0.1013, 0.8955], ["B", 0.4695, 0.553, 0.4619], ["Ga", 0.5162, 0.1959, 0.4703], ["O", 0.132, 0.2436, 0.8393], ["B", 0.2219, 0.7088, 0.4294], ["B", 0.3084, 0.3018, 0.453], ["B", 0.061, 0.0597, 0.5766], ["O", 0.9947, 0.783, 0.266], ["O", 0.5331, 0.5579, 0.2992], ["Ga", 0.9343, 0.2008, 0.5265], ["B", 0.0758, 0.2652, 0.4273], ["B", 0.6788, 0.4055, 0.6138], ["O", 0.3304, 0.1986, 0.3051], ["O", 0.6108, 0.8408, 0.6226], ["O", 0.7454, 0.8636, 0.4268], ["O", 0.0247, 0.0796, 0.7098], ["O", 0.5079, 0.7865, 0.2437], ["Ga", 0.8618, 0.8739, 0.8482], ["B", 0.7729, 0.1103, 0.312], ["O", 0.2208, 0.7122, 0.8824], ["O", 0.3259, 0.041, 0.5701], ["O", 0.0475, 0.4566, 0.7936], ["O", 0.4962, 0.6306, 0.7771], ["Ga", 0.767, 0.0102, 0.6142], ["O", 0.6891, 0.8148, 0.8749], ["O", 0.5632, 0.1583, 0.5359], ["B", 0.9612, 0.6091, 0.4119], ["O", 0.3223, 0.961, 0.8931], ["O", 0.2931, 0.5777, 0.583], ["B", 0.6019, 0.5686, 0.5756], ["B", 0.4624, 0.0743, 0.5748], ["O", 0.1104, 0.5315, 0.5226], ["O", 0.0086, 0.2525, 0.3818], ["Ga", 0.4929, 0.3764, 0.2917], ["B", 0.6681, 0.3271, 0.7028], ["B", 0.5121, 0.7901, 0.659], ["O", 0.5111, 0.039, 0.6161], ["O", 0.0852, 0.8196, 0.8686], ["B", 0.6501, 0.6734, 0.3133], ["O", 0.055, 0.3396, 0.4678], ["O", 0.523, 0.0752, 0.4197], ["B", 0.104, 0.6003, 0.7872], ["O", 0.3691, 0.614, 0.8744], ["O", 0.6789, 0.8082, 0.3053], ["Ga", 0.1503, 0.9261, 0.4233], ["Ga", 0.5923, 0.1887, 0.3491], ["O", 0.1205, 0.9668, 0.7639], ["O", 0.4814, 0.5273, 0.6007], ["O", 0.6667, 0.4881, 0.5769], ["B", 0.1897, 0.1542, 0.2963], ["O", 0.6695, 0.6865, 0.5449], ["Ga", 0.8459, 0.7986, 0.3968], ["O", 0.2645, 0.397, 0.6416], ["B", 0.8178, 0.3908, 0.4721], ["O", 0.6897, 0.3629, 0.4522], ["B", 0.395, 0.954, 0.4091], ["O", 0.4826, 0.8577, 0.6999], ["O", 0.3465, 0.4313, 0.4734], ["O", 0.357, 0.3942, 0.2351], ["B", 0.0175, 0.9975, 0.7525], ["O", 0.0177, 0.6513, 0.7985], ["O", 0.982, 0.032, 0.8872], ["O", 0.3568, 0.8229, 0.4268], ["O", 0.6849, 0.1373, 0.7956], ["O", 0.6575, 0.0056, 0.2846], ["O", 0.7843, 0.3861, 0.7319], ["O", 0.1052, 0.3399, 0.5697], ["O", 0.5988, 0.3623, 0.3519], ["O", 0.7589, 0.2021, 0.3426], ["O", 0.7734, 0.1438, 0.5688], ["O", 0.2572, 0.9842, 0.4826], ["O", 0.553, 0.2909, 0.8355], ["B", 0.3524, 0.7251, 0.8798], ["O", 0.8228, 0.0909, 0.6775], ["Ga", 0.8457, 0.3076, 0.7812], ["B", 0.0081, 0.1532, 0.8631], ["B", 0.5173, 0.3928, 0.8303], ["B", 0.1143, 0.9067, 0.2696], ["H", 0.685, 0.1816, 0.2204], ["H", 0.4667, 0.8373, 0.2283], ["H", 0.3761, 0.3824, 0.199], ["H", 0.3839, 0.4921, 0.2398], ["H", 0.7233, 0.366, 0.8523], ["H", 0.8381, 0.3352, 0.8762], ["H", 0.8086, 0.1136, 0.8668], ["H", 0.5525, 0.1782, 0.8909]]}, "definitions": "The barrier for holes is the channel's valence edge less the insulator's, and that for electrons is the insulator's conduction edge less the channel's. By our own rule, the glass's valence edge passes over one filled level for every 20 anions, which in oxides usually puts it 0.2 to 0.7 eV under the highest, and with nitrogen can put it further. Its conduction edge passes over up to as many empty levels that are spread over fewer than ten atoms.", "run_times": ["r²SCAN and HSE06 on the channel in our DFT code, 2 runs (3 to 12 atoms): 8 to 30 s each on 16 vCPUs (AMD EPYC, Intel Xeon).", "melt, quench and vibrations of the glass with PET-MAD, 6 runs (125 atoms): 2,180 to 3,093 s each on 4 vCPUs (AMD EPYC).", "r²SCAN relaxation of the glass in our DFT code, 6 runs (125 atoms): 155 to 1,099 s each on 16 vCPUs (AMD EPYC, Intel Xeon).", "levels of the glass in our DFT code, once with HSE06 and twice with dielectric-dependent PBE0, 6 runs (125 atoms): 284 to 524 s each on 16 vCPUs (AMD EPYC).", "melt and quench of the film with PET-MAD, 16 runs (152 atoms): 1,976 to 7,142 s each on 4 vCPUs (AMD EPYC).", "relaxation of the sheet on the film with PET-MAD and D3, 16 runs (188 atoms): 478 to 788 s each on 4 vCPUs (AMD EPYC, Intel Xeon).", "r²SCAN+rVV10 relaxation of the stack in our DFT code, 16 runs (188 atoms): 61 to 130 s each on 16 vCPUs (AMD EPYC)."]}